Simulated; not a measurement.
{"step": "Ni(C2H5)Cl* + H* → NiCl* + C2H6*", "face": "Ni₂Al₃(10-11)", "about": "Part of a network of reactions for the thermal atomic layer deposition of Ni2Al3 on itself. The slab was cut from the crystal at rev-vdW-DF2's lattice (a = 4.023, c = 4.895 Å), and is 8.5 Å thick, with its lowest 56% of atoms held and Al outermost. In rev-vdW-DF2 it had the lowest surface energy of 27 endings of 9 low-index faces that aren't polar, each in its smallest cell, at chemical potentials midway between those of the film's equilibria with its two neighbouring solids. In rev-vdW-DF2's tests of this slab with Cl, CO and an adatom, a finer k-mesh than the energies' moved an energy of adsorption by up to 0.01 eV (0.9%), a wider cell (where the site was the same) by 0.01 eV (0.9%), and more held layers by 0.04 eV (2.9%), where the percentages are of those energies' mean size.", "method": "Plane-wave PAW DFT in our DFT code. rev-vdW-DF2 made the structures and vibrations, from starts that learned potentials proposed, and r²SCAN+rVV10, optB88-vdW and RPBE are single points on those structures. optB88-vdW is close kin to rev-vdW-DF2, so their agreement shows little, and RPBE has no dispersion, so it binds large fragments too weakly. A star marks what is adsorbed. Each fragment is alone in its cell on a clean face, where a film that grows is crowded and rough. Energies are electronic, with no zero-point energy unless they say so. The slab is Al60Ni30, with its lowest 50 atoms held, in a cell of 1.21 nm² by 30 Å, with a dipole correction. Its k-mesh is 2×2 shifted for structures and 3×3 for energies, which are extrapolated from a Gaussian smearing of 0.2 eV. Each energy had a search for lower electronic states. rev-vdW-DF2's also tested for a magnet, and the other methods have spin only where it found one. Wavenumbers are with the slab held still, so by the reduced mass the stretch of a bond to one of its atoms is too low, by up to about half where that atom is much the lighter. Reactants and products are each at their lowest found, and apart, from runs that aren't among those timed here. Atoms count as bonded within 1.22 times the sum of their covalent radii plus 0.1 Å, and hollows of different stacking aren't told apart.", "search": "The learned potential PET-MAD began 18 scans and 40 guesses with the bonds half made, and refined the lowest, which it also tried at 24 other places. Another learned potential climbed from 32 copies of the lowest tops. DFT tried 3 of the lowest paths, and a lower one may exist. Moves between sites and conformers are taken to be faster than the step. One calculator jumped between all these structures, which is the likely cause of any warning on its trajectory's energy.", "known_errors": ["Against 15 barriers of small molecules on Ru, Rh, Ir and NiAl, derived from measurements (three are those of functionals that match molecular beams, one of them RPBE), the mean absolute error was 0.41 eV (46% of the mean size) in rev-vdW-DF2, 0.50 (55%) in r²SCAN+rVV10, 0.35 (39%) in optB88-vdW and 0.16 (18%) in RPBE. On average rev-vdW-DF2 put the 7 from the gas 0.56 eV (77%) too low, the 5 splittings on the surface 0.29 eV (31%) too low and the 3 recombinations 0.28 eV (22%) too high. In rev-vdW-DF2, 29 differences between them of over 0.2 eV (0.87 on average) were 58% off, and 86% had the right sign. So rev-vdW-DF2 missed our pass mark (0.2 eV and 25%, with differences under 50% off and 85% right in sign). RPBE met it. Trends between faces are barely tested. No measured case had a halogen, a precursor or a large ligand, or was on Mo or a silicide.", "In all 26 whole reactions that were checked against tabulated enthalpies (of metal halides, carbonyls and RuO₄), all four methods put the way from the gaseous precursor to the film too far uphill, by a mean 1.6 to 1.9 eV a molecule (47% to 57% of the mean size). Their spread doesn't show this error, and how it's shared among the steps is unknown.", "A random 162 steps were searched again on PET-MAD alone, about three times as hard and from another seed. In rev-vdW-DF2 its top was over 0.1 eV lower (about 14% of a typical barrier) in 24, and that much higher in 11. Only 10 of the lower ones were converged saddles that lead to the products, and those were at most 0.5 eV lower.", "As a test of the program alone, VASP made r²SCAN+rVV10 single points on the same structures for 1099 steps of smaller fragments without spin. Its barriers differed from our DFT code's by a mean 0.004 eV (0.6% of their mean size), and by at most 0.03."], "outcome": "The top is a saddle that was converged on DFT's forces, with a negative curvature along its mode. DFT relaxations from its two sides gave the structures before and after it. Those could stop at 0.05 eV/Å, so either may be a shelf and no true minimum. It's the highest point of a path of several stages, not all of which DFT followed.", "top_above_the_reactants_eV": {"rev-vdW-DF2": 0.95, "r²SCAN+rVV10": 0.99, "optB88-vdW": 1.04, "RPBE": 0.87, "range": "0.17 eV, 18% of their mean size (0.09 eV without RPBE)"}, "reaction_energy_eV": {"rev-vdW-DF2": 0.08, "r²SCAN+rVV10": 0.21, "optB88-vdW": 0.1, "RPBE": -0.21, "range": "0.42 eV, 280% of their mean size (0.13 eV without RPBE)", "signs": "differ, but only by RPBE's"}, "rates": {"about": "By transition-state theory, at kT/h over the highest in free energy of the top and the two sides, with no tunnelling, diffusion or count of equivalent paths. Where two fragments meet, a constant is per site, and is to be multiplied by both coverages. The adsorbate's atoms vibrate harmonically on a rigid slab, with imaginary modes and those under 50 cm⁻¹ raised to that, which understates the entropy of what is loosely bound.", "°C": [200, 300, 400], "forward": {"rev-vdW-DF2_zero_point_change_to_the_top_eV": 0.02, "rev-vdW-DF2_prefactor_over_the_top_at_300_°C_per_s": "1.5e+13", "log10_rate_constant_per_s": {"rev-vdW-DF2": [2.8, 4.6, 5.9], "r²SCAN+rVV10": [2.4, 4.3, 5.6], "optB88-vdW": [1.9, 3.9, 5.3], "RPBE": [3.7, 5.4, 6.5], "range": [1.8, 1.5, 1.2], "range_without_RPBE": [0.9, 0.7, 0.6]}}, "backward": {"rev-vdW-DF2_zero_point_change_to_the_top_eV": -0.13, "rev-vdW-DF2_prefactor_over_the_top_at_300_°C_per_s": "1.3e+11", "log10_rate_constant_per_s": {"rev-vdW-DF2": [3.2, 4.6, 5.6], "r²SCAN+rVV10": [4.3, 5.5, 6.3], "optB88-vdW": [2.6, 4.1, 5.2], "RPBE": [1.1, 2.8, 4.1], "range": [3.2, 2.7, 2.2], "range_without_RPBE": [1.7, 1.4, 1.1]}}}, "in_rev-vdW-DF2": {"apart": {"Ni(C2H5)Cl*": "Ni to 4 Al; C to 1 Al; Cl to 1 Al", "H*": "H to 1 Al", "NiCl*": "Ni to 4 Al; Cl to 1 Al", "C2H6*": "no bond to the slab"}, "along_the_path": {"before": {"eV_against_the_top_on_the_structures_mesh": -0.83, "parting_Ni1–C2_Å": 2.3, "forming_C2–H10_Å": 2.86, "bonded": "Ni to 4 Al; C to 1 Al; Cl to 1 Al; H to 1 Al"}, "top": {"eV_against_the_top_on_the_structures_mesh": 0.0, "parting_Ni1–C2_Å": 2.04, "forming_C2–H10_Å": 1.73, "bonded": "Ni to 4 Al; Cl to 1 Al; H to 1 Al"}, "after": {"eV_against_the_top_on_the_structures_mesh": -0.86, "parting_Ni1–C2_Å": 2.6, "forming_C2–H10_Å": 1.12, "bonded": "Ni to 4 Al; Cl to 1 Al"}}, "at_the_top": {"bonds_to_the_slab_Å": {"Ni1–Al(s)": [2.33, 2.37, 2.48, 2.48], "Cl9–Al(s)": [2.27], "H10–Al(s)": [2.01]}, "own_bonds_Å": {"Ni1–C2": 2.04, "C2–C5": 1.52, "Ni1–Cl9": 2.5, "Ni1–H10": 1.51}, "bader_charge_e": -2.36, "bader_charges_e": {"Ni1": -1.27, "C2": -0.14, "C5": 0.04, "Cl9": -0.77}, "work_function_eV": {"clean": 3.87, "with_it": 4.08}, "largest_move_of_a_slab_atom_Å": 0.31, "wavenumbers_cm-1": "746i 48 56 73 96 117 143 163 183 234 254 265 380 599 663 861 932 996 1103 1201 1357 1390 1434 1445 1813 2906 2921 2975 2992 3018", "structure_Å": "Ni1 0.00 0.00 1.54; C2 -0.04 -1.02 3.31; H3 -0.41 -2.04 3.18; H4 -0.88 -0.36 3.59; C5 1.10 -0.95 4.30; H6 1.51 0.07 4.38; H7 1.93 -1.62 4.02; H8 0.76 -1.25 5.31; Cl9 1.00 2.12 2.42; H10 1.03 -1.02 1.94; Al(s) -1.66 1.09 0.06; Al(s) 1.62 -0.85 0.03; Al(s) 0.95 1.83 0.17; Al(s) -1.04 -1.47 0.06"}}, "run_times": ["a search for a fragment's poses with the learned potential PET-MAD (99 atoms): 755 s on 16 vCPUs (Intel Xeon).", "a search for a step's saddles with the learned potential PET-MAD (100 atoms): 2,202 s on 16 vCPUs (Intel Xeon).", "rev-vdW-DF2 search for a saddle and its ends in our DFT code, with the learned potential PET-MAD choosing the steps, 2 runs (100 atoms): 505 to 3,387 s each on 16 vCPUs (AMD EPYC).", "rev-vdW-DF2 relaxation of a slab in our DFT code (90 atoms): 31 s on 16 vCPUs (AMD EPYC).", "rev-vdW-DF2 single point on a slab in our DFT code, with a search for lower electronic states, 3 runs (90 to 100 atoms): 62 to 649 s each on 16 vCPUs (AMD EPYC, Intel Xeon).", "r²SCAN+rVV10 single point on a slab in our DFT code, with a search for lower electronic states, 2 runs (90 to 100 atoms): 238 to 554 s each on 16 vCPUs (AMD EPYC, Intel Xeon).", "optB88-vdW single point on a slab in our DFT code, with a search for lower electronic states, 2 runs (90 to 100 atoms): 67 to 133 s each on 16 vCPUs (Intel Xeon).", "RPBE single point on a slab in our DFT code, with a search for lower electronic states, 2 runs (90 to 100 atoms): 59 to 66 s each on 16 vCPUs (AMD EPYC).", "searches for saddles and their ends with a learned potential, and not DFT (100 atoms): 25 s on one shared H100.", "rev-vdW-DF2 force constants of an adsorbate by finite differences in our DFT code, 2 runs (100 atoms): 555 to 741 s each on 16 vCPUs (AMD EPYC, Intel Xeon)."]}